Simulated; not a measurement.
{"material": "amorphous SiO₂/largely crystalline HfO₂ with an oxide layer of 75% Gd and 25% Dy", "family": "dipole layers between amorphous silica and largely crystalline hafnia", "design": {"dopant": "Dy", "codopant": "Gd", "share": 75}, "added_cations_1e14_per_cm2": {"Dy": 1.81, "Gd": 5.44}, "method": "Learned potentials made this structure. NEP89 quenched the two films, and PET-MAD relaxed them, and then, with every mass set to 25 u, melted the middle of the stack at 5000 K, held it at 3200 K for 4.5 ps, cooled it to 1400 K in 9 ps and then to 100 K, and relaxed it. r²SCAN in VASP at 420 eV (PAW, Γ point, dipole correction) then relaxed it for up to 12 steps, towards 0.12 eV/Å. Atoms tagged 0 stayed where the potentials put them, and those tagged 2 moved as one body. A threshold shift is the vacuum step of a blank, which is the same stack with a layer of HfO₂, less this stack's. The learned potential is poor for open 4f shells, so it melted Y in place of Dy, and only the DFT relaxation tells the two apart. There Dy is trivalent, with its 4f electrons held in the core, so their levels are left out of the gap. The learned potential is poor for open 4f shells, so it melted Y in place of Gd, and only the DFT relaxation tells the two apart. There Gd is trivalent, with its 4f electrons held in the core, so their levels are left out of the gap. Our DFT code has no PAW file of Eu, Gd or Yb with 4f in the core, so VASP calculated these cells. The undoped ones are our DFT code's.", "check_against_measurements": "This method missed its check: for six elements, differences between mean shifts were 0.32 V off, where 0.25 was allowed and predicting no change gives 0.44. That supports a large change's direction, and not its size. The other quantities are unchecked. Measured with Dy alone, in other stacks: about −0.25 V from a 1 nm cap, of which an unknown share reached the interface (Van Elshocht et al., Journal of Vacuum Science and Technology B 27, 209, 2009). Measured with Gd alone, in other stacks: about −0.35 V from a cap of unknown dose, though +0.11 V without the gate's silicon overlayer (Caraveo-Frescas et al., Applied Physics Letters, 2012).", "limits": "There is no silicon channel, gate metal or fixed charge, and the layer was put at the interface by hand. The potentials have no explicit long-range electrostatics. PET-MAD's energies favour large dipoles more than r²SCAN's do, so it probably exaggerates differences between layers. The slab's free faces can set its gap. The melt's height is fixed by an assumed volume for each oxide, which the added thickness mostly repeats.", "note": "This is one small glass. Its step scatters from glass to glass by 0.6 to 1.2 V, depending on the layer, so only the mean of many is a prediction. A state's shares are of its weight inside VASP's PAW spheres, and another division would give other shares.", "caution": "Some of these results are doubtful; see the notes after them.", "zero_of_the_shifts": "The blank only adds HfO₂ to HfO₂, which should shift nothing, yet its vacuum step lies 0.26 ± 0.05 V from that of the stack with no layer, for an unknown cause. So the zero of these shifts is unsure by about that much, and those from the blank were mostly more negative than the measured ones.", "threshold_shift_of_all_cells_V": {"mean": -0.475, "standard_error": 0.069, "cells": 128, "mean_from_the_stack_with_no_layer": -0.21}, "r2SCAN": {"vacuum_step_hafnia_less_silica_eV": -1.755, "slab_gap_eV": 4.04, "highest_filled_state_shares": {"O": 0.93, "Si": 0.0, "Hf": 0.05, "Gd": 0.01, "Dy": 0.01}, "lowest_empty_state_shares": {"O": 0.16, "Si": 0.0, "Hf": 0.56, "Gd": 0.11, "Dy": 0.17}, "threshold_shift_V": 0.871, "largest_force_left_eV_per_angstrom": 0.355, "dopants": {"Dy": {"effective_coordination_number": 4.6, "oxygen_bond_angstrom": 2.243, "share_of_its_oxygens_on_Si": 0.22, "share_of_its_oxygens_on_Hf": 0.67}, "Gd": {"effective_coordination_number": 5.6, "oxygen_bond_angstrom": 2.316, "share_of_its_oxygens_on_Si": 0.14, "share_of_its_oxygens_on_Hf": 0.83}}, "Si_O_Si_bridges": 47, "oxygens_on_one_Si": 3, "O_O_bonds": 0}, "structure_from_the_learned_potentials": {"cell_angstrom": [10.5, 10.5, 29.0], "elements": "O Si O O O O Si O O O Si O O Si O O Si Si Si O O Si O O O Si Si O Si O O O Si O O Si Si O O Si O Si O Si O O O O Si Si O O Si O O Si O O Si O O O O O O O Si O O O Si O O O Hf O O O O O Hf O O Hf O O Hf O O O Hf O O O Hf O O O Hf O Hf O O O O O O O O O O O Hf O O Hf Hf Hf O O Hf O O Hf Hf Hf Hf Hf Hf Hf O O O Hf Hf Hf O O O O O O Hf O O Gd O O O O Dy Dy Gd O O O O Gd O Gd Gd O Gd O", "tags": "01001000101100110111010010110011010010011000100000010010000101110110111111221222111211221221211221211122211212222211212222212122211111112111121211111111111111111111", "positions_angstrom": [[7.891, 5.193, 6.225], [9.295, 1.958, 10.452], [6.822, 0.282, 7.955], [1.609, 0.13, 7.905], [1.896, 1.562, 10.156], [0.536, 1.276, 5.784], [8.693, 3.921, 6.889], [8.406, 7.182, 7.926], [3.259, 8.596, 12.269], [0.491, 7.145, 7.818], [8.924, 4.668, 9.983], [7.848, 1.868, 9.734], [2.058, 3.404, 5.275], [9.74, 7.282, 8.865], [9.621, 6.118, 10.001], [7.084, 8.878, 9.802], [4.563, 2.6, 8.164], [2.129, 7.412, 12.613], [3.379, 4.831, 11.33], [7.425, 4.666, 10.591], [5.439, 8.671, 7.658], [10.18, 8.603, 11.446], [3.94, 5.146, 5.136], [1.858, 6.798, 5.546], [3.065, 5.41, 9.862], [4.308, 0.776, 5.835], [6.178, 5.65, 10.721], [0.47, 9.776, 12.171], [6.03, 9.64, 8.808], [7.02, 7.79, 5.752], [5.701, 9.194, 12.002], [3.698, 0.512, 11.672], [7.302, 1.797, 8.221], [10.008, 8.578, 9.816], [4.41, 7.724, 5.39], [0.564, 7.515, 6.222], [7.057, 8.471, 11.372], [9.622, 7.086, 5.594], [4.414, 2.258, 5.086], [3.276, 1.876, 10.893], [2.784, 4.64, 15.256], [1.221, 1.483, 8.708], [6.127, 2.892, 8.261], [3.434, 6.524, 5.872], [5.018, 4.927, 11.678], [3.928, 3.719, 7.209], [5.436, 10.142, 5.478], [4.317, 1.161, 7.426], [8.194, 6.815, 6.346], [3.628, 3.622, 5.62], [8.135, 2.38, 6.937], [2.791, 5.879, 12.445], [0.884, 2.815, 6.204], [3.536, 6.479, 7.482], [10.179, 1.378, 9.195], [1.424, 10.497, 6.283], [8.848, 4.271, 8.45], [2.868, 0.084, 5.547], [5.616, 8.594, 6.041], [9.767, 3.523, 10.721], [0.703, 9.109, 5.965], [6.718, 6.902, 11.569], [3.043, 3.284, 11.806], [4.864, 10.202, 9.746], [10.112, 3.799, 6.116], [4.166, 2.541, 9.716], [3.95, 6.608, 9.075], [1.507, 2.741, 7.72], [5.489, 6.042, 9.313], [8.573, 8.669, 12.01], [4.239, 9.411, 11.084], [3.85, 7.969, 9.978], [6.578, 8.527, 19.785], [6.5, 5.971, 20.334], [10.035, 0.646, 22.384], [8.288, 10.03, 22.098], [8.538, 3.028, 16.473], [6.536, 9.708, 23.909], [8.286, 7.306, 21.905], [8.283, 2.056, 21.898], [1.266, 6.871, 19.747], [5.68, 1.613, 17.7], [4.913, 2.832, 15.133], [4.785, 8.56, 23.486], [10.133, 0.887, 20.334], [8.512, 1.001, 18.18], [1.284, 8.562, 23.49], [1.284, 4.783, 22.1], [4.911, 6.76, 18.365], [4.784, 10.03, 22.095], [8.284, 3.307, 23.484], [6.631, 4.941, 15.398], [8.285, 4.781, 22.098], [9.922, 6.014, 20.226], [8.197, 7.228, 19.684], [3.036, 2.015, 23.854], [3.039, 7.266, 23.862], [7.864, 6.103, 17.963], [6.535, 5.895, 22.389], [2.867, 0.795, 20.259], [6.351, 3.162, 16.441], [3.268, 0.21, 15.787], [4.782, 4.782, 22.099], [6.532, 7.267, 23.857], [6.534, 2.015, 23.852], [3.216, 6.072, 20.274], [0.998, 8.663, 17.17], [4.781, 7.307, 21.902], [2.546, 8.566, 19.486], [4.782, 2.056, 21.898], [10.031, 2.014, 23.857], [1.284, 10.031, 22.097], [3.034, 0.646, 22.383], [1.281, 7.309, 21.908], [1.233, 0.609, 18.128], [8.178, 2.178, 19.789], [8.286, 8.559, 23.488], [6.139, 6.537, 16.643], [3.033, 9.708, 23.91], [1.281, 2.058, 21.9], [4.783, 3.307, 23.484], [10.036, 9.706, 23.913], [10.032, 7.264, 23.866], [1.021, 10.023, 19.85], [10.034, 5.897, 22.392], [9.968, 1.603, 16.768], [1.283, 3.309, 23.486], [6.536, 0.644, 22.382], [3.033, 5.897, 22.391], [2.837, 9.708, 17.413], [10.425, 8.442, 19.931], [3.602, 3.259, 19.386], [6.582, 0.73, 20.252], [5.004, 4.828, 19.447], [4.636, 8.031, 19.828], [4.837, 1.588, 19.573], [6.534, 4.455, 23.912], [4.564, 9.884, 18.669], [6.356, 3.239, 19.735], [9.666, 3.39, 19.31], [6.661, 8.44, 16.418], [10.034, 4.454, 23.914], [9.658, 8.459, 16.576], [3.033, 4.455, 23.914], [9.173, 1.336, 11.9], [6.834, 9.965, 18.063], [3.441, 8.098, 16.53], [2.085, 7.693, 14.203], [10.098, 6.589, 16.031], [0.691, 7.341, 11.865], [2.554, 2.528, 15.723], [4.705, 4.843, 14.172], [1.363, 2.653, 19.523], [1.208, 5.765, 18.125], [4.939, 6.829, 14.91], [8.664, 8.619, 18.226], [0.893, 3.026, 17.293], [1.904, 6.517, 16.11], [5.39, 4.514, 17.529], [4.089, 8.789, 14.574], [9.674, 4.854, 17.554], [9.421, 10.284, 15.67], [10.063, 0.507, 13.574], [0.61, 1.768, 14.995]]}, "structure_after_r2SCAN": {"cell_angstrom": [10.5, 10.5, 29.0], "elements": "O Si O O O O Si O O O Si O O Si O O Si Si Si O O Si O O O Si Si O Si O O O Si O O Si Si O O Si O Si O Si O O O O Si Si O O Si O O Si O O Si O O O O O O O Si O O O Si O O O Hf O O O O O Hf O O Hf O O Hf O O O Hf O O O Hf O O O Hf O Hf O O O O O O O O O O O Hf O O Hf Hf Hf O O Hf O O Hf Hf Hf Hf Hf Hf Hf O O O Hf Hf Hf O O O O O O Hf O O Gd O O O O Dy Dy Gd O O O O Gd O Gd Gd O Gd O", "tags": "01001000101100110111010010110011010010011000100000010010000101110110111111221222111211221221211221211122211212222211212222212122211111112111121211111111111111111111", "positions_angstrom": [[7.891, 5.193, 6.225], [9.284, 1.981, 10.442], [6.822, 0.282, 7.955], [1.609, 0.13, 7.905], [1.914, 1.573, 10.146], [0.536, 1.276, 5.784], [8.693, 3.921, 6.889], [8.406, 7.182, 7.926], [3.278, 8.598, 12.298], [0.491, 7.145, 7.818], [8.922, 4.675, 9.981], [7.844, 1.888, 9.722], [2.058, 3.404, 5.275], [9.74, 7.282, 8.865], [9.61, 6.132, 10.005], [7.096, 8.872, 9.779], [4.563, 2.6, 8.164], [2.104, 7.444, 12.565], [3.358, 4.855, 11.264], [7.417, 4.66, 10.578], [5.439, 8.671, 7.658], [10.197, 8.659, 11.351], [3.94, 5.146, 5.136], [1.858, 6.798, 5.546], [3.054, 5.409, 9.796], [4.308, 0.776, 5.835], [6.18, 5.66, 10.714], [0.475, 9.86, 12.035], [6.03, 9.64, 8.808], [7.02, 7.79, 5.752], [5.732, 9.187, 11.989], [3.718, 0.522, 11.668], [7.302, 1.797, 8.221], [9.957, 8.625, 9.743], [4.41, 7.724, 5.39], [0.564, 7.515, 6.222], [7.076, 8.477, 11.346], [9.622, 7.086, 5.594], [4.414, 2.258, 5.086], [3.286, 1.883, 10.895], [2.362, 4.479, 15.107], [1.221, 1.483, 8.708], [6.127, 2.892, 8.261], [3.434, 6.524, 5.872], [4.989, 4.969, 11.646], [3.928, 3.719, 7.209], [5.436, 10.142, 5.478], [4.317, 1.161, 7.426], [8.194, 6.815, 6.346], [3.628, 3.622, 5.62], [8.135, 2.38, 6.937], [2.742, 5.892, 12.378], [0.884, 2.815, 6.204], [3.536, 6.479, 7.482], [10.182, 1.386, 9.207], [1.424, 10.497, 6.283], [8.848, 4.271, 8.45], [2.868, 0.084, 5.547], [5.616, 8.594, 6.041], [9.775, 3.536, 10.719], [0.703, 9.109, 5.965], [6.774, 6.902, 11.552], [3.052, 3.312, 11.791], [4.864, 10.188, 9.754], [10.112, 3.799, 6.116], [4.175, 2.548, 9.718], [3.958, 6.627, 9.063], [1.507, 2.741, 7.72], [5.5, 6.065, 9.302], [8.599, 8.728, 11.993], [4.252, 9.406, 11.11], [3.84, 7.967, 9.992], [6.108, 8.538, 19.628], [6.036, 6.011, 20.199], [9.542, 0.73, 22.231], [7.794, 10.114, 21.944], [8.095, 2.952, 16.323], [6.042, 9.792, 23.756], [7.793, 7.39, 21.752], [7.789, 2.14, 21.745], [0.771, 6.963, 19.585], [5.218, 1.627, 17.602], [4.579, 2.743, 15.05], [4.291, 8.644, 23.333], [9.638, 0.96, 20.199], [8.063, 0.985, 18.064], [0.79, 8.646, 23.337], [0.79, 4.867, 21.947], [4.456, 6.745, 18.283], [4.291, 10.114, 21.942], [7.79, 3.391, 23.331], [6.242, 4.919, 15.331], [7.792, 4.865, 21.945], [9.449, 6.097, 20.091], [7.712, 7.231, 19.529], [2.542, 2.099, 23.7], [2.546, 7.35, 23.709], [7.367, 6.066, 17.828], [6.041, 5.979, 22.236], [2.371, 0.875, 20.117], [5.938, 3.148, 16.372], [2.935, 0.222, 15.806], [4.289, 4.866, 21.946], [6.038, 7.351, 23.704], [6.04, 2.099, 23.699], [2.706, 6.146, 20.142], [0.591, 8.637, 17.226], [4.287, 7.391, 21.749], [2.074, 8.652, 19.452], [4.289, 2.14, 21.745], [9.538, 2.098, 23.704], [0.79, 10.115, 21.944], [2.541, 0.73, 22.23], [0.788, 7.393, 21.754], [0.732, 0.648, 17.989], [7.713, 2.2, 19.648], [7.792, 8.643, 23.335], [5.647, 6.459, 16.568], [2.54, 9.792, 23.757], [0.788, 2.142, 21.747], [4.29, 3.391, 23.331], [9.543, 9.79, 23.76], [9.538, 7.348, 23.713], [0.514, 10.088, 19.729], [9.54, 5.981, 22.239], [9.542, 1.56, 16.678], [0.789, 3.393, 23.333], [6.043, 0.728, 22.229], [2.54, 5.981, 22.238], [2.386, 9.736, 17.388], [9.898, 8.529, 19.773], [3.156, 3.304, 19.227], [6.102, 0.787, 20.12], [4.546, 4.843, 19.316], [4.156, 8.061, 19.708], [4.362, 1.618, 19.448], [6.04, 4.539, 23.758], [4.097, 9.922, 18.618], [5.895, 3.281, 19.575], [9.15, 3.434, 19.147], [5.813, 8.48, 16.151], [9.54, 4.538, 23.761], [9.354, 8.426, 16.461], [2.539, 4.539, 23.76], [9.082, 1.363, 11.878], [6.345, 9.968, 17.884], [3.002, 8.129, 16.59], [1.886, 7.677, 14.138], [9.76, 6.599, 15.844], [0.708, 7.406, 11.731], [2.134, 2.446, 15.726], [4.31, 4.688, 14.089], [0.891, 2.774, 19.416], [0.744, 5.76, 18.035], [4.282, 6.59, 15.03], [8.121, 8.501, 17.948], [0.411, 3.05, 17.158], [1.658, 6.419, 15.993], [4.891, 4.527, 17.383], [3.995, 8.792, 14.758], [9.225, 4.836, 17.293], [9.006, 10.222, 15.615], [9.844, 0.353, 13.512], [0.255, 1.657, 14.982]]}, "notes_on_the_results": {"known_limit": "Where our DFT code holds a lanthanide's 4f shell in the core, it uses pslibrary's PAW files with an added f projector. That projector was set by agreement with VASP, so a repeat in VASP isn't wholly independent. "}, "run_times": ["melt and quench of 2 cells with the learned potential PET-MAD, 64 runs (164 atoms): 1,963 to 4,196 s each on 4 vCPUs (AMD EPYC, Intel Xeon).", "r²SCAN relaxation in VASP, 128 runs (164 atoms): 984 to 3,728 s each on 16 vCPUs (AMD EPYC, Intel Xeon).", "HSE06 single point in VASP, 4 runs (164 atoms): 1,331 to 1,927 s each on 16 vCPUs (AMD EPYC, Intel Xeon)."]}